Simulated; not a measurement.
{"formula": "CaIn2S4", "space_group": "Cccm", "property": "point defect", "of": {"defect": "Pm on Ca's site"}, "method": {"name": "r²SCAN supercell at one k-point, searched from several starting structures in PBEsol, corrected for its size, and set against HSE06's band edges, with the 4f electrons of Pm held in the core, as many as Pm³⁺ has", "program": "VASP 6.6.1, with our DFT code for the band edges and the permittivity, and pydefect 0.10.1 for the correction", "known_error": "This sort of defect wasn't checked systematically, but donors' levels deeper than 0.1 eV were 0.4 eV from measured ones on average, and anion vacancies' 0.6 eV; any level at which the 4f shell of Pm gains or loses an electron is missing, and so is any charge that needs one; formation energies were 0.5 eV off for Schottky and Frenkel pairs, nearly all in halides, and a like calculation of neutral oxygen vacancies was 0.8 eV off."}, "notes": ["Charges from +1 to −1 were calculated, in a supercell of 56 atoms whose images lie 12.1 Å apart. There, at one mean-value k-point, away from Γ, VASP relaxed eleven defect structures with PBEsol, and then, with r²SCAN, the best at each charge that the defect held. A relaxation stops, often at its first step in the second functional, once it is predicted to gain under 4 meV more in the first or 8 meV in the second, and that gain is counted. One that runs out of steps may have up to 50 meV left. The size correction (after Kumagai and Oba) uses a static permittivity of 10.2 to 14.9 by axis.", "The remaining notes are on the crystal's structure and ground state.", "The gap in r²SCAN is typically 20 to 30% too narrow, by our tests."], "caution": "Some of these results are doubtful; see the notes after them.", "structure": {"cell": {"a": 6.544, "b": 10.208, "c": 10.259}, "sites": [["Ca", "4a", 0, 0, 0.25], ["In", "8l", 0.0036, 0.2813, 0], ["S", "8k", 0.25, 0.25, 0.1818], ["S", "8l", 0.2117, 0.9292, 0]], "relaxed_in": "r²SCAN", "starting_structure": "a calculated one from the Open Quantum Materials Database"}, "values": {"host_band_gap_eV": 3.11, "stable_charges": [1, 0], "further_charges_may_be_stable": true, "transition_levels": [{"charges": "+1/0", "above_valence_band_eV": null, "below_conduction_band_eV": null}], "formation_energy_with_fermi_level_at_valence_band_top_eV": {"+1": -1.81, "0": null, "-1": 3.97}, "formation_energy_with_fermi_level_in_mid_gap_eV": -0.25, "growth_for_these_energies": {"favours_the_defect": "most", "chemical_potentials_from_elements_at_0_K_eV": {"Pm": -4.51, "Ca": -3.9}, "in_equilibrium_with": ["the phases into which the crystal would decompose, in its place", "solid CaS from the Materials Project", "solid In₂S₃ from the Materials Project", "solid InS from the Materials Project", "solid Pm₃InS₆ (structure by analogy)"]}, "unpaired_electrons_outside_4f_shells": {"+1": 0, "0": 1}}, "ground_state": {"method": "r²SCAN", "program": "our DFT code", "energy_above_hull_meV_per_atom": 41, "magnetic_order": "none"}, "notes_on_the_results": {"notes": ["Aligned by the mean electrostatic potential, HSE06's valence-band top lies 0.39 eV below r²SCAN's, and its conduction-band bottom 0.09 eV above r²SCAN's, whose gap is 2.63 eV with the supercell's settings. Unless it is said below, a deep level stays put while those edges move, so its depth changes by that edge's shift.", "It isn't known whether the defect can turn negative.", "At a charge of +1, it has 8 S at 2.97 to 3.03 Å, where Ca had 8 S at 3.00 to 3.11 Å. At a charge of 0 the defect has the localised electron. 37% of its orbital is on one In, with 34% in all on three S nearby. The In's 4 bonds to S, of 2.43 to 2.59 Å, lengthen by between 0.14 and 0.20 Å. The In moves 0.25 Å relative to those neighbours.", "At a charge of −1 it or the atoms near it can rearrange, but the best such structure that was found misses being stable by 0.01 eV where it comes nearest: it has 8 S at 2.78 to 3.10 Å, where Ca had 8 S at 3.00 to 3.11 Å.", "These energies put the crystal 41 meV per atom above its competing phases of other formulas, so it is taken as level with them, which narrows the chemical potentials' range or fixes them.", "The following capture's numbers are only for information, and aren't settled, since the energy of one of its two charges isn't. At a charge of 0 the defect can capture a hole from the valence-band top, which frees 2.66 eV. The atoms then move, by 4.0 amu^½ Å in mass-weighted distance, and give 0.68 eV to phonons, so the emission peaks at 1.98 eV. Of that relaxation, 0.18 eV is the correction for the cell's size, mostly for the ions' polarisation beyond it. The motion and its forces are only those within the cell. By the forces that set off that motion, the phonons' mean energy is 28 meV, and so the Huang–Rhys factor is 24. That makes the band 0.32 eV wide at half its height in the cold, and 0.46 eV at 300 K. The two states' parabolas cross 1.4 eV up, which is the classical barrier to capture without light. Any error in HSE06's gap passes into these energies.", "The 4f electrons of Pm are held in the core, so any band edge, level or trapping that they would bring is left out. At a charge of −1 the extra electrons spread widely from each of the search's usual starting structures that settled in PBEsol, whose conduction band lies too low. So four distorted starting structures were relaxed again at a k-point where that band lies 0.11 eV higher. The lowest structure that kept those electrons localised was relaxed in r²SCAN at the usual k-point, and kept them there too.", "At a charge of 0 the electron is loosely trapped. In our tests such ones came out up to 1.1 eV deeper than in HSE06, so that charge's energy and levels aren't settled.", "These numbers aren't settled, and are only for information. With the Fermi level at the valence-band top, the formation energy came out at 0.85 eV at a charge of 0. A localised carrier's energy is from an orbital of the distorted cell without it, and moves with its band edge from r²SCAN to HSE06. Counted from the valence-band top, the runs put the level (+1/0) at 2.66 eV.", "With the Fermi level less than 1.81 eV above the valence-band top its energy is below zero, so it would form until it had pushed the Fermi level back.", "Only the nearest neighbours are listed, so longer bonds may be left out. HSE06 often makes so wide a gap too narrow, by a few tenths of an eV or, in the widest, by over 2 eV, so levels may lie further from one edge or both than is given, and one just inside the true gap may be missed. The edges' error also passes into the formation energies of charged states, and of those with a shallow or localised carrier."]}, "run_times": {"this_property": ["Our DFT code, r²SCAN single point (14 atoms, 32 k-points): 16 s on 4 vCPUs (Intel Xeon).", "Our DFT code, HSE06 single point with band energies (14 atoms, 32 k-points, bands at 4 k-points): 4.3 min on 16 vCPUs (Intel Xeon).", "Our DFT code, r²SCAN single point with band energies (14 atoms, 75 k-points, bands at 4 k-points): 28 s on 4 vCPUs (Intel Xeon).", "Our DFT code, r²SCAN DFPT Γ-point phonons, permittivity and Born charges with their ground state (14 atoms, 48 k-points, further k-points of its own for the field's response): 32 s on 16 vCPUs (AMD EPYC).", "pydefect, finite-size charge corrections, 19 runs: 2 to 4 s each on 4 vCPUs, summing to 44 s.", "Its runs, timed or not, include those on the perfect crystal, and any on an element, but not those behind its hull of competing phases."]}}